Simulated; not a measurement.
{"formula": "Ca2SnSe3", "space_group": "P-3m1", "property": "band gap under pressure", "method": {"name": "r²SCAN+rVV10, from cells of slightly less and more volume with the shape and atoms relaxed, at 0 K", "program": "dft", "known_error": "In our tests of r²SCAN on nine mostly stiff crystals without moments, the gap's dE/d ln V was on average 1.0 eV from the measured one and its dE/dP 7 meV per GPa, though a soft crystal's error per GPa can be many times that."}, "notes": ["The slopes leave out spin–orbit coupling, which can change them.", "The remaining notes are on the crystal's structure and ground state.", "The gap in r²SCAN+rVV10 is typically 20 to 30% too narrow, by our tests."], "caution": "Some of these results are doubtful; see the notes after them.", "values": {"gap_slope_with_pressure_meV_per_GPa": -10.1, "gap_slope_with_log_volume_eV": 0.54, "least_direct_gap_slope_with_log_volume_eV": 0.54, "hydrostatic_bulk_modulus_GPa": 54.0}, "structure": {"cell": {"a": 4.199, "c": 10.391}, "sites": [["Ca", "2d", "1/3", "2/3", 0.3366], ["Sn", "1a", 0, 0, 0], ["Se", "1b", 0, 0, 0.5], ["Se", "2d", "1/3", "2/3", 0.8265]], "relaxed_in": "r²SCAN+rVV10", "starting_structure": "a calculated one from the Open Quantum Materials Database"}, "ground_state": {"method": "r²SCAN+rVV10", "program": "dft", "energy_above_hull_meV_per_atom": 48, "band_gap_eV": 1.61, "band_gap_with_spin_orbit_eV": 1.55, "magnetic_order": "none"}, "notes_on_the_results": {"notes": ["With 2% less and more volume (steps of 0.02 in ln V), and the shape and atoms relaxed, the pressure changes by +1.12 and −1.04 GPa, which is a bulk modulus of 54.0 GPa. Each 1% of volume changes a by 0.35% and c by 0.29%.", "The r²SCAN+rVV10 gap changes by −13 meV when squeezed and by +9 meV when stretched, so dE/d ln V is 0.54 eV and dE/dP is −10.1 meV per GPa.", "The gap stays direct, so the least direct gap has nearly the same slope.", "A slope of under 1 eV in the volume is within the method's error, so even its sign is unsure."]}, "run_times": {"this_property": ["r²SCAN+rVV10 relaxation in a fixed cell, 5 runs (6 atoms, 243 k-points): from 6 s to 9 s (both of those: 2 steps) on 16 vCPUs (Intel Xeon), summing to 41 s.", "r²SCAN+rVV10 single point with band energies, 3 runs (6 atoms, 72 k-points, bands at 34 k-points): 10 s each on 4 vCPUs (Intel Xeon), summing to 30 s.", "Together these used 13 vCPU-minutes."]}}